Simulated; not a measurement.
{"formula": "AuIn2", "space_group": "Fm-3m", "property": "sound speeds, the Debye temperature, and rough estimates of the thermal conductivity", "method": {"name": "Christoffel's equation for sound, starting from the crystal as relaxed in r²SCAN+D3", "program": "dft", "run_in": "r²SCAN+D3", "by_quantity": ["Debye temperature, longitudinal speed of sound, transverse speed of sound: r²SCAN+D3, from the elastic constants"], "in_general": "The elastic constants, from strained cells in the ground state's own method, give the speeds and the Debye temperature. Cahill's model gives the conductivity of a glass, and Slack's formula a rough one for the crystal, with no scattering calculated and the anharmonicity guessed from Poisson's ratio. In our test on 51 measured crystals, with r²SCAN's elastic constants, Slack's was typically off by a factor of 2.6, either way. The ground state's own program gives the stresses. Our own scripts fit the elastic constants to them, and apply the published formulas."}, "values": {"longitudinal_sound_speed_of_a_polycrystal_in_km/s": 3.23, "shear_sound_speed_of_a_polycrystal_in_km/s": 1.52, "Debye_mean_of_the_sound_speeds_in_km/s": 1.7, "highest_sound_speed_in_any_direction_in_km/s": 3.29, "lowest_sound_speed_in_any_direction_in_km/s": 1.39, "acoustic_impedance_of_a_polycrystal_in_MRayl": 32.9, "Debye_temperature_from_the_elastic_constants_in_K": 178, "least_lattice_thermal_conductivity_at_300_K_by_Cahill's_model_in_W/(m_K)": 0.42, "lattice_thermal_conductivity_at_300_K_by_Slack's_formula_in_W/(m_K)": null}, "structure": {"cell": {"a": 6.527}, "sites": [["Au", "4a", 0, 0, 0], ["In", "8c", 0.25, 0.25, 0.25]], "relaxed_in": "r²SCAN+D3", "starting_structure": "a measured one from the Crystallography Open Database"}, "notes_on_the_results": {"notes": ["Sound, from the elastic constants by the DFT code's r²SCAN+D3: in a polycrystal 3.23 km/s lengthwise and 1.52 in shear, from a bulk modulus of 75.3 GPa, a shear modulus of 23.4 GPa and a density of 10.19 g/cm³. Its acoustic impedance is 32.9 MRayl.", "The three waves' speeds in km/s are 3.15, 1.61 and 1.61 along a. Over all directions they range from 1.39 to 3.29.", "Debye temperature: 178 K, from a mean speed of 1.70 km/s, which is over the single crystal's directions and weights the slowest waves most.", "Cahill's model gives 0.42 W/(m K) at 300 K for the conductivity that its lattice would have as a glass, which is roughly the least that it could have.", "In r²SCAN+D3 it is a metal, whose electrons carry and scatter heat, so Slack's estimate is left out."]}, "run_times": {"this_calculation": ["r²SCAN+D3 relaxation in a fixed cell for the elastic constants, 2 runs (3 atoms, 16×16×16 k-mesh, 3 steps): 17 to 38 s each on 16 vCPUs (AMD EPYC)."]}}